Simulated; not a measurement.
{"series": "Exchange of hydroxide, oxide or water for C₆H₆O₂, to give Ge(IV) with n × catecholate, at a net charge of 0", "what_changes": "the number of ligands, n", "about": "These values are gathered from the members' own records, and the series may have further members that aren't given here. A pair of members is compared in the methods that have both. The methods disagree on it if two put it in opposite orders, each by more than any stated margin, and it's otherwise too close to tell if one is within that margin. Signs are counted likewise. A percentage is null where the mean size is within the margin. Agreement between methods doesn't show that they're right.", "quantities": [{"quantity": "log₁₀ K of exchange, with 12 outer waters", "methods_and_checks": ["Single points in def2-TZVPD and SMD water, with any CCSD(T) in a local approximation (DLPNO) and near its basis limit, on B3LYP-D4's structures and vibrations of the lowest forms that a learned potential proposed, at 25 °C. Any CCSD(T) has ωB97M-V's outer waters. All methods share their arrangements, which scatter by about 6 kJ/mol a solute, so small differences between members may be chance. We found too few measured constants of this sort to check it. As a rough guide, this is the check of our binding constants. Against 553 binding constants that were measured, or follow from measured constants, ωB97M-V's values with 12 outer waters were 2.5 powers of ten off on average (50% of their mean size), with a mean error of +1.8."], "members": [{"member": "n = 1", "note": "[Ge(OH)₄] + C₆H₆O₂ ⇌ [Ge(C₆H₄O₂)(OH)₂(H₂O)] + H₂O.", "ωB97M-V": 0.0, "PBE0-D3(BJ)": 0.4, "r²SCAN-D4": 0.7, "CCSD(T)": -0.8}, {"member": "n = 2", "note": "[Ge(C₆H₄O₂)(OH)₂(H₂O)] + C₆H₆O₂ ⇌ [Ge(C₆H₄O₂)₂(H₂O)₂] + H₂O.", "ωB97M-V": 6.2, "PBE0-D3(BJ)": 6.0, "r²SCAN-D4": 6.8}], "agreement": {"margin": 0.5, "all methods": {"on_each_member's_sign": {"agree": 1, "disagree": 1}, "on_each_pair's_order": {"agree": 1, "disagree": 0}}, "PBE0-D3(BJ) against ωB97M-V": {"on_each_member's_sign": {"agree": 1, "disagree": 0, "too_close_to_tell": 1}, "on_each_pair's_order": {"agree": 1, "disagree": 0}, "mean_difference": 0.1, "mean_absolute_difference_as_percent_of_the_mean_size": 9.7, "mean_absolute_difference_in_changes_between_members_as_percent_of_their_mean_size": 9.7}, "r²SCAN-D4 against ωB97M-V": {"on_each_member's_sign": {"agree": 1, "disagree": 0, "too_close_to_tell": 1}, "on_each_pair's_order": {"agree": 1, "disagree": 0}, "mean_difference": 0.65, "mean_absolute_difference_as_percent_of_the_mean_size": 21.0, "mean_absolute_difference_in_changes_between_members_as_percent_of_their_mean_size": 1.6}}}, {"quantity": "log₁₀ K of exchange, with no outer waters", "methods_and_checks": ["Single points in def2-TZVPD and SMD water, with any CCSD(T) in a local approximation (DLPNO) and near its basis limit, on B3LYP-D4's structures and vibrations of the lowest forms that a learned potential proposed, at 25 °C. Each species' form was chosen by ωB97M-V, allowing for outer waters, and so needn't be its lowest without them, or in another method. We found too few measured constants of this sort to check it. As a rough guide, this is the check of our binding constants. Against 553 binding constants that were measured, or follow from measured constants, ωB97M-V's values with no outer waters were 9.3 powers of ten off on average (185% of their mean size), with a mean error of +9.3."], "members": [{"member": "n = 1", "note": "[Ge(OH)₄] + C₆H₆O₂ ⇌ [Ge(C₆H₄O₂)(OH)₂(H₂O)] + H₂O.", "ωB97M-V": -1.8, "PBE0-D3(BJ)": -2.4, "r²SCAN-D4": -1.4, "LC-ωPBE-D3(BJ)": -2.3, "CCSD(T)": -2.7}, {"member": "n = 2", "note": "[Ge(C₆H₄O₂)(OH)₂(H₂O)] + C₆H₆O₂ ⇌ [Ge(C₆H₄O₂)₂(H₂O)₂] + H₂O.", "ωB97M-V": -1.2, "PBE0-D3(BJ)": -1.8, "r²SCAN-D4": -0.6, "LC-ωPBE-D3(BJ)": -1.6}], "agreement": {"margin": 0.5, "all methods": {"on_each_member's_sign": {"agree": 2, "disagree": 0}, "on_each_pair's_order": {"agree": 1, "disagree": 0}}, "PBE0-D3(BJ) against ωB97M-V": {"on_each_member's_sign": {"agree": 2, "disagree": 0}, "on_each_pair's_order": {"agree": 1, "disagree": 0}, "mean_difference": -0.6, "mean_absolute_difference_as_percent_of_the_mean_size": 40.0, "mean_absolute_difference_in_changes_between_members_as_percent_of_their_mean_size": 0.0}, "r²SCAN-D4 against ωB97M-V": {"on_each_member's_sign": {"agree": 2, "disagree": 0}, "on_each_pair's_order": {"agree": 1, "disagree": 0}, "mean_difference": 0.5, "mean_absolute_difference_as_percent_of_the_mean_size": 33.3, "mean_absolute_difference_in_changes_between_members_as_percent_of_their_mean_size": 33.3}, "LC-ωPBE-D3(BJ) against ωB97M-V": {"on_each_member's_sign": {"agree": 2, "disagree": 0}, "on_each_pair's_order": {"agree": 1, "disagree": 0}, "mean_difference": -0.45, "mean_absolute_difference_as_percent_of_the_mean_size": 30.0, "mean_absolute_difference_in_changes_between_members_as_percent_of_their_mean_size": 16.7}}}, {"quantity": "the product's shortest bond from the centre to that ligand, in Å", "methods_and_checks": ["B3LYP-D4 in C-PCM water, with no outer waters. Each species' form was chosen by ωB97M-V, allowing for outer waters, and so needn't be its lowest without them, or in another method."], "members": [{"member": "n = 1", "note": "In [Ge(C₆H₄O₂)(OH)₂(H₂O)].", "B3LYP-D4": 1.832}, {"member": "n = 2", "note": "In [Ge(C₆H₄O₂)₂(H₂O)₂].", "B3LYP-D4": 1.852}]}]}